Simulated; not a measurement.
{"formula": "CaIn2O4", "space_group": "Pnma", "property": "large polarons", "method": {"name": "r²SCAN, by Fröhlich's model and Feynman's solution of it, from the band masses, the Born charges and the vibrations at Γ", "program": "dft", "known_error": "In our tests on six simple semiconductors and halides, the electrons' coupling lay within 20% of the value that follows from measurements in five (listed by Devreese, arXiv:cond-mat/0004497) and was half of it in CuCl (whose measured phonon we took from memory), and holes, edges of d or f bands and compounds of Pb, Bi or Po weren't tested."}, "notes": ["Spin–orbit coupling is left out. Where an edge is made of the levels of In, other than s levels, it can change that carrier's mass severalfold, and the other values change with the mass.", "Masses are in electron masses, at the polar phonons' energy from each band edge, and α is the Fröhlich coupling. The model leaves out short-range forces, which can trap a carrier whatever its α.", "Here k is in the reciprocal vectors of the cell that is given.", "The remaining notes are on the crystal's structure and ground state.", "The gap in r²SCAN is typically 20 to 30% too narrow, by our tests."], "caution": "Some of these results are doubtful; see the notes after them.", "values": {"electron_frohlich_coupling": 1.59, "electron_polaron_binding_meV": 91, "electron_polaron_mass_m_e": 0.38, "hole_frohlich_coupling": null, "hole_polaron_binding_meV": null, "hole_polaron_mass_m_e": null, "mean_longitudinal_polar_phonon_meV": 56}, "structure": {"cell": {"a": 9.659, "b": 3.22, "c": 11.322}, "sites": [["Ca", "4c", 0.2446, 0.25, 0.1522], ["In", "4c", 0.0692, 0.25, 0.3867], ["In", "4c", 0.0837, 0.25, 0.8943], ["O", "4c", 0.0874, 0.25, 0.5747], ["O", "4c", 0.2935, 0.25, 0.8226], ["O", "4c", 0.3742, 0.25, 0.5267], ["O", "4c", 0.4738, 0.25, 0.2827]], "relaxed_in": "r²SCAN", "starting_structure": "a calculated one from the Open Quantum Materials Database"}, "ground_state": {"method": "r²SCAN", "program": "dft", "energy_above_hull_meV_per_atom": 0, "magnetic_order": "none"}, "notes_on_the_results": {"notes": ["ε∞ is 4.17 and ε₀ is 19.4, and 1/ε∞ − 1/ε₀, as a mean over directions, is 0.185. The longitudinal polar modes that screen most lie between 24 and 80 meV. One mean stands for them only roughly.", "Electrons, at Γ: the conductivity mass is 0.28, and α uses ⟨√m⟩² = 0.28. Summed over the polar modes, α is 1.59, and with a mean phonon of 56 meV the length √(ħ/2mω) is 15.5 Å. The polaron is bound by 90.9 meV, and its mass is 0.38.", "Holes, at Γ: the conductivity mass is 3.6, and α uses ⟨√m⟩² = 10. Summed over the polar modes, α is 9.75, and with a mean phonon of 55 meV the length √(ħ/2mω) is 2.6 Å. The polaron is bound by 719 meV, and its mass is 680. With the band's anisotropy, the coupling is taken to add to the polaron's mass as α = 11.08 would in a round band. By direction and band, the masses run from about 1.6 to 34 or more, so one mass stands for them only roughly. The polaron's binding and mass are unsure, since so strongly coupled a carrier may well trap itself and hop, which a large polaron's model doesn't describe. None of these numbers for the holes counts as a value, since in r²SCAN another valley at a point near k = (0, 0.32, 0), or a flat stretch of the band, lies within 0.05 eV of their edge, and the model leaves that out."]}, "run_times": {"this_property": ["r²SCAN DFPT Γ-point phonons, permittivity and Born charges with their ground state (28 atoms, 60 k-points, further k-points of its own for the field's response): 2.8 min on 16 vCPUs (Intel Xeon).", "r²SCAN single point with band energies (28 atoms, 24 k-points, bands at 56 k-points): 21 s on 16 vCPUs (Intel Xeon).", "r²SCAN single point with band energies, 3 runs (28 atoms, 24 k-points): from 32 s (bands at 7 k-points) to 60 s (bands at 17 k-points) on 4 vCPUs (Intel Xeon), summing to 2.3 min.", "Together these used 59 vCPU-minutes."]}}